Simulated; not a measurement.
{"formula": "Rh3Zn", "space_group": "Cmmm", "property": "orbital make-up of the electronic states", "method": {"name": "r²SCAN, with Löwdin's projections of the states", "program": "our DFT code", "known_error": "In our tests on 61 crystals, our DFT code and VASP agreed within 0.05 eV on a centre and 1 point on a share nine times in ten, but another choice of orbitals often changes a share by 10 to 60% of itself, and typically moves a centre by 0.1 eV, or by 0.3 for an early metal's d and 0.7 for a metal's p."}, "notes": ["Our DFT code projects the states on free atoms' orbitals, made orthogonal by Löwdin's method, and our own script averages over energy, so counts and shares are approximate.", "A shell's centre is the mean energy of the middle 80% of its filled states, over all its element's atoms, and its marks are the means around their 10% and 90% points. Its count includes its share of the bonds, so a formally empty shell has one too.", "In our tests against measurement (in arXiv:1505.05245 and arXiv:2007.11150), r²SCAN put the d states of Zn and Cd 1.6 to 3.2 eV too high.", "Energies are from the Fermi level, and states are counted down to −12 eV, or −17 for Zn 3d. A shell may have gaps between its marks, so its centre is a mean and needn't be a level. Weight in a distant band can pull a mark far out, and the centre too.", "Densities of states are of both spins, and are converged to about 5%, except beside narrow peaks and in dips. Those at the Fermi level are averaged over about 0.1 eV, so beside a steep edge they take in its tail.", "The rest of the states lies in shells that aren't named, such as most elements' outer s, or in no orbital, as between the atoms. Most metals' empty p shells aren't projected on, so their neighbours' counts and shares take in part of that weight."], "structure": {"cell": {"a": 5.331, "b": 7.583, "c": 2.697}, "sites": [["Rh", "2a", 0, 0, 0], ["Rh", "4f", 0.25, 0.25, 0.5], ["Zn", "2b", 0.5, 0, 0]], "relaxed_in": "r²SCAN", "starting_structure": "a calculated one from the Alexandria database"}, "values": {"filled_shells": {"Rh 4d": {"electrons_per_atom": 8.3, "centre_eV": -2.63, "lower_mark_eV": -5.0, "upper_mark_eV": -0.5}, "Zn 3d": {"electrons_per_atom": 10.0, "centre_eV": -7.09, "lower_mark_eV": -7.4, "upper_mark_eV": -6.2}}, "states_at_the_fermi_level_per_eV_per_atom": 0.84, "mean_states_per_eV_per_atom_in_ranges_from_the_fermi_level": {"−1.5 to 0 eV": 1.4, "−0.3 to 0 eV": 1.04, "0 to 0.3 eV": 0.8, "0 to 1.5 eV": 0.68}, "shares_at_the_fermi_level_percent": {"Rh 4d": 90, "the rest": 9}, "states_at_the_fermi_level_per_eV_per_atom_of_its_element": {"Rh 4d": 1.01, "Zn 3d": 0.015}}, "ground_state": {"method": "r²SCAN", "program": "our DFT code", "energy_above_hull_meV_per_atom": 57, "magnetic_order": "none"}, "notes_on_the_results": {"notes": ["Within 1.5 eV of the Fermi level the density of states, per eV and atom and averaged over about 0.1 eV, is highest (1.92) at −0.65 eV. It stays above half of that from −1.63 to −0.08 eV, which reaches beyond those 1.5 eV. Within 1.5 eV of the Fermi level it is lowest (0.40) at +1.40 eV.", "The remaining notes are on the crystal's structure and ground state.", "Another structure of this formula, one from the Materials Project in space group I4/mmm, lies 41 meV per atom below the crystal."]}, "run_times": {"this_property": ["Our DFT code, r²SCAN single point with density of states (4 atoms, 832 k-points, 5,400-point k-mesh for the density of states): 55 s on 4 vCPUs (Intel Xeon)."]}}